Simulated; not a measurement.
{"formula": "Ti2WFe", "space_group": "P4/mmm", "property": "optical response and colour of a metal", "method": {"name": "r²SCAN", "program": "dft", "known_error": "In our tests on 21 metals, its reflectance near 633 nm missed the measured one by 4 percentage points in the median, but by 19 to 28 in copper, TiN and AuAl₂, and in an earlier test by 38 in VN."}, "notes": ["The spectrum is that of independent particles, without local fields or spin–orbit coupling. The free electrons' damping isn't calculated, but taken as 0.1 eV. The transitions between bands are smeared by 0.1 eV, and their lifetimes, which would smooth peaks and dips, are left out.", "A reflectance is a flat surface's at normal incidence, and the colour is that of its mirror reflection in daylight. They and ε are means over polarisations. The film is free-standing and has that mean ε, and the sunlight is AM1.5G. The sphere is far smaller than the wavelength, and a value for a range is a mean over photon energy. The dip is the lowest clear local minimum from 390 to 750 nm, and its place is only rough.", "These are the figures of the magnetic order that is given, and can change much with that order. The plasma energy and colour can be far off if the moments are false.", "The lowest plasmon is taken as the first energy at which ε₁ rises through zero with an ε₂ under 2, or under 5 if that zero is sharp. The strongest peak of energy loss can lie far higher. Over 8 eV ε₁ often grazes zero, so the plasmon can be many eV wide, and another zero could have counted. Its energy hasn't been tested against measurement.", "The remaining notes are on the crystal's structure and ground state.", "r²SCAN puts the magnetic metals Cr, Fe and Co too low in energy beside many of their compounds, so one that has been made can seem unstable, most of all where that element is among its competing phases.", "r²SCAN can give a metal moments that are too large, or that the real one lacks, and can choose the wrong order."], "structure": {"cell": {"a": 3.084, "c": 6.216}, "sites": [["Ti", "2g", 0, 0, 0.2621], ["W", "1c", 0.5, 0.5, 0], ["Fe", "1d", 0.5, 0.5, 0.5]], "relaxed_in": "r²SCAN", "starting_structure": "a calculated one from the Alexandria database"}, "values": {"unscreened_plasma_energy_of_free_electrons_eV": 4.91, "least_unscreened_plasma_energy_over_polarisations_eV": 2.81, "polarisation_of_plasmon_and_onset": "across c", "lowest_plasmon_eV": 14.53, "interband_onset_eV": null, "reflectance_percent": {"450 nm": 51, "550 nm": 51, "633 nm": 54, "650 nm": 55}, "permittivity_at_633_nm": {"ε1": -1.4, "ε2": 18}, "dip_in_reflectance": {"wavelength_nm": 470, "reflectance_percent": 51}, "interband_ε2": {"0.5 eV": 95, "0.75 eV": 63, "1 eV": 48, "1.25 eV": 32, "1.5 eV": 26, "2 eV": 18, "3 eV": 19, "5 eV": 13}, "plasmonic_quality_−ε1/ε2_at_633_nm": 0.07, "colour_CIELAB": {"L*": 77, "a*": 2, "b*": 1, "C*": 2}, "sunlight_absorbed_by_an_opaque_piece_percent": 37, "daylight_through_a_10_nm_film_percent": 24, "width_of_hyperbolic_range_eV": 0.0, "absorption_of_a_small_sphere_in_water_um2_per_um3": {"400 to 700 nm": 13, "700 to 1350 nm": 4.5}, "mean_interband_ε2_from_800_to_2500_nm": 49}, "ground_state": {"method": "r²SCAN", "program": "dft", "energy_above_hull_meV_per_atom": 121, "magnetic_order": "antiferromagnetic"}, "notes_on_the_results": {"notes": ["The free electrons' plasma energy is 4.91 eV (5.7 across c and 2.8 along c). The plasmon is given for light polarised across c, where the crystal conducts best. That polarisation's ε₁ first rises through zero at 2.31 eV, but with an ε₂ of 17 that is too damped to count as a plasmon. The lowest zero that is sharp, or has little loss, is the plasmon at 14.53 eV.", "For light polarised across c, the ε₂ of the transitions between bands is already over 1 at 0.3 eV, the lowest energy that is looked at, so no onset is given. A clear window, in which it stays under 1 just above the plasmon, is looked for only where the plasmon lies under 5 eV.", "At 633 nm, by axis, ε is −3.7 + 19i across c and 3.2 + 17i along c. Depending on the polarisation, it reflects 57% across c and 48% along c, a contrast of 9 points.", "The absorption of a small sphere of it in water has no strong, clear peak between 0.5 and 5 eV, but rises to 37 μm² per μm³ by 5 eV. The sphere's plasmon needs ε₁ near −3.5 and a small ε₂.", "From 1.87 eV to 2.30 eV, ε₁ is negative for one polarisation and positive for another, and that is the widest of several such stretches. But to count as hyperbolic it has to be larger in size than ε₂ in both, and no such range is 0.05 eV wide. Within that stretch it comes nearest at 1.96 eV, where ε is −3.6 + 19i across c and 3.2 + 17i along c."]}, "run_times": {"this_property": ["r²SCAN single point with independent-particle optics (8 atoms, 1,936 k-points, 484-point k-mesh for the optics, 133 bands, k·p interpolation between the k-points, spin-polarised): 2.1 min on 16 vCPUs (Intel Xeon)."]}}